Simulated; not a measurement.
{"formula": "C13H18ClNO2S", "space_group": "P-1", "property": "effective masses", "method": {"name": "r²SCAN+rVV10 without spin–orbit coupling or phonons, as the bare bands' conductivity masses, averaged over each edge's carriers at 300 K", "program": "The DFT code and BoltzTraP2 26.3.1"}, "notes": ["A carrier's mass is the harmonic mean over directions.", "The distance to the next band is the least at one k-point, among the states within 0.1 eV of the edge.", "A density-of-states mass gives the effective density of states at 300 K, and can lie under the conductivity mass where a band isn't parabolic.", "Values are capped at 50 mₑ. A heavier mass is only rough, and the interpolation's noise can make it far too light.", "Coordinates of k are in the reciprocal axes of the conventional cell.", "The remaining notes are on the crystal's structure and ground state.", "In a crystal of molecules, the gap in r²SCAN+rVV10 was typically 35 to 45% narrower than by G₀W₀ in our tests."], "caution": "Some of these results are doubtful; see the notes after them.", "structure": {"cell": {"a": 6.572, "b": 9.551, "c": 11.087, "alpha": 78.38, "beta": 81.93, "gamma": 73.28}, "sites": [["C", "2i", -0.0197, 0.2715, 0.3101], ["C", "2i", 0.0229, 0.8058, 0.1583], ["C", "2i", 0.0522, 0.1037, 0.7516], ["C", "2i", 0.085, 0.2982, 0.8483], ["C", "2i", 0.0777, 0.2612, 0.1779], ["C", "2i", 0.1001, 0.3441, 0.3766], ["C", "2i", 0.2166, 0.8207, 0.0732], ["C", "2i", 0.229, 0.1157, 0.6705], ["C", "2i", 0.2602, 0.3146, 0.766], ["C", "2i", 0.3151, 0.1811, 0.1741], ["C", "2i", 0.3316, 0.2229, 0.6774], ["C", "2i", 0.3366, 0.2631, 0.3724], ["C", "2i", 0.4372, 0.2509, 0.2408], ["H", "2i", 0.0154, 0.8397, 0.6376], ["H", "2i", 0.0319, 0.9757, 0.2568], ["H", "2i", -0.005, 0.2042, 0.133], ["H", "2i", 0.0351, 0.3431, 0.473], ["H", "2i", 0.0286, 0.3695, 0.9175], ["H", "2i", 0.0562, 0.3732, 0.124], ["H", "2i", 0.0826, 0.4602, 0.3334], ["H", "2i", 0.1874, 0.6662, 0.6895], ["H", "2i", 0.1892, 0.9305, 0.0149], ["H", "2i", 0.2646, 0.737, 0.0134], ["H", "2i", 0.2843, 0.0434, 0.602], ["H", "2i", 0.3503, 0.8082, 0.1268], ["H", "2i", 0.3409, 0.3975, 0.7704], ["H", "2i", 0.3377, 0.066, 0.2218], ["H", "2i", 0.3561, 0.1477, 0.418], ["H", "2i", 0.3859, 0.1775, 0.0791], ["H", "2i", 0.3952, 0.8109, 0.7574], ["H", "2i", 0.4043, 0.4432, 0.4293], ["O", "2i", 0.3284, 0.9015, 0.4494], ["O", "2i", 0.3534, 0.6559, 0.3943], ["N", "2i", 0.4537, 0.3303, 0.437], ["S", "2i", 0.453, 0.7545, 0.4323], ["Cl", "2i", 0.4444, 0.4335, 0.1547]], "relaxed_in": "r²SCAN+rVV10", "starting_structure": "a measured one from the Crystallography Open Database"}, "values": {"electron_mass_mₑ": 14, "electron_masses_by_direction_mₑ": {"at 8° from [11−1]": 7.5, "at 31° from [1−11]": 17, "at 9° from [1−1−1]": "over 50"}, "electron_density_of_states_mass_mₑ": 9.5, "effective_density_of_conduction_states_at_300_K_per_cm3": 7.4e+20, "conduction_bottom_at": "zone-boundary point k = (0.5, 0.5, 0)", "distance_to_the_next_conduction_band_eV": 0.02, "hole_mass_mₑ": 12, "hole_masses_by_direction_mₑ": {"at 5° from [11−1]": 6.2, "at 32° from [1−11]": 12, "at 14° from [1−1−1]": "over 50"}, "hole_density_of_states_mass_mₑ": 9.1, "effective_density_of_valence_states_at_300_K_per_cm3": 6.9e+20, "valence_top_at": "zone-boundary point k = (0.5, 0, 0)", "distance_to_the_next_valence_band_eV": 0.02}, "ground_state": {"method": "r²SCAN+rVV10", "program": "dft", "energy_above_hull_meV_per_atom": 173, "magnetic_order": "none"}, "notes_on_the_results": {"notes": ["Electrons, whose edge lies at the zone-boundary point k = (0.5, 0.5, 0): 7.52 mₑ at 8° from [11−1], 17.0 at 31° from [1−11] and 56 at 9° from [1−1−1], with a harmonic mean of 14.3. Their density-of-states mass, with all bands and valleys, is 9.55 mₑ. At the edge's own wavevector, the next band lies 0.10 eV higher. Among the states within 0.1 eV of the edge, that vertical distance falls to about 0.02 eV.", "Holes, whose edge lies at the zone-boundary point k = (0.5, 0, 0): 6.16 mₑ at 5° from [11−1], 11.6 at 32° from [1−11] and 360 at 14° from [1−1−1], with a harmonic mean of 11.9. Their density-of-states mass, with all bands and valleys, is 9.10 mₑ. At the edge's own wavevector, the next band lies 0.11 eV lower. Among the states within 0.1 eV of the edge, that vertical distance falls to about 0.02 eV.", "HSE06 puts the valence top at zone-boundary point k = (0, 0.5, 0.5), so the holes' masses may differ from these.", "The remaining notes are on the crystal's structure and ground state.", "Its volume ends 8% smaller than in the measured structure from which it began. The calculation leaves out thermal and zero-point expansion."], "on_the_method": {"known_error": "We have no test on crystals of molecules or on bands as narrow as its electrons' and holes', whose masses depend strongly on the functional, and whose real carriers often hop as small polarons."}}, "run_times": {"this_property": ["r²SCAN+rVV10 single point with band energies, 5 runs (72 atoms, 18 k-points): from 7 s (bands at 1 k-point) to 69 s (bands at 320 k-points) on 16 vCPUs, summing to 3.4 min.", "BoltzTraP2, band interpolation and Boltzmann transport (72 atoms, 6 bands, 253 irreducible k-points): 3 s on 4 vCPUs (Intel Xeon).", "Together these used 55 vCPU-minutes."]}}